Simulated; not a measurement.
{"formula": "UPuO4", "space_group": "R-3m", "property": "orbital make-up of the electronic states", "method": {"name": "r²SCAN+U (U = 1 eV on uranium and 1 eV on Pu), with Löwdin's projections of the states", "program": "dft", "known_error": "We haven't tested it with a U on an f shell, and without a U another choice of orbitals often changes a share by 10 to 60% of itself, and typically moves a centre by 0.1 eV, or by 0.3 for an early metal's d and 0.7 for a metal's p."}, "notes": ["The DFT code projects the states on free atoms' orbitals, made orthogonal by Löwdin's method, and our own script averages over energy, so counts and shares are approximate.", "A shell's centre is the mean energy of the middle 80% of its filled states, over all its element's atoms, and its marks are the means around their 10% and 90% points. Its count includes its share of the bonds, so a formally empty shell has one too.", "What a shell has below the lowest energy that is counted, as in the 2s bands of N, O and F, is left out, so its count can be short.", "Energies are from the valence-band top, and states are counted down to −12 eV. A shell may have gaps between its marks, so its centre is a mean and needn't be a level. Weight in a distant band can pull a mark far out, and the centre too.", "The U lowers the filled states of the shell that it acts on and raises the empty ones, so these figures depend on its size.", "In reality the 5f states of U and Pu are much changed by spin–orbit coupling and by correlation, which are left out, so their figures are only a rough guide.", "The shares of the highest filled and the lowest empty state are means over any states that are degenerate with them. Those within 0.3 eV can differ, since a flatter band nearby can outweigh that state.", "The rest of the states lies in shells that aren't named, such as most elements' outer s, or in no orbital, as between the atoms. Most metals' empty p shells aren't projected on, so their neighbours' counts and shares take in part of that weight.", "The d shells of U and Pu are wide enough to take in part of the neighbours' states, so their weight in the filled states can be too high.", "The remaining notes are on the crystal's structure and ground state.", "The ground state's moments on uranium and plutonium are the spins alone, without the orbital moments that spin–orbit coupling brings. The real moments on uranium and plutonium, and their order, may be quite different, or they may vanish.", "The ground state's two gaps alone don't show whether spin–orbit coupling has inverted the bands.", "In our tests on UO₂, CeO₂ and CeF₃, the gap in r²SCAN+U was about 1 to 3 eV too narrow (against the measured gaps in Chen and Kaltsoyannis, J. Phys. Chem. C 126, 11426, 2022; Lukens et al., Chemical Science, 2023; and Itoh et al., Journal of Luminescence, 2009).", "With spin–orbit coupling a gap in r²SCAN+U is usually too narrow, unless the bands are inverted, so it needn't be nearer the real one than the gap without.", "r²SCAN+U can choose the wrong magnetic order, or give one to a crystal that really has none."], "caution": "The crystal's structure or ground state is in some doubt; see the notes after the results.", "values": {"filled_shells": {"U 6d": {"electrons_per_atom": 1.5, "centre_eV": -5.58, "lower_mark_eV": -6.5, "upper_mark_eV": -3.8}, "U 5f": {"electrons_per_atom": 2.5, "centre_eV": -2.75, "lower_mark_eV": -5.0, "upper_mark_eV": -0.7}, "Pu 6d": {"electrons_per_atom": 1.1, "centre_eV": -5.14, "lower_mark_eV": -6.3, "upper_mark_eV": -3.6}, "Pu 5f": {"electrons_per_atom": 5.2, "centre_eV": -0.99, "lower_mark_eV": -3.2, "upper_mark_eV": -0.2}, "O 2p": {"electrons_per_atom": 4.6, "centre_eV": -4.44, "lower_mark_eV": -6.1, "upper_mark_eV": -3.0}}, "shares_within_0.3_eV_of_the_valence_band_top_percent": {"Pu 5f": 85, "U 5f": 8, "O 2p": 5, "U 6d": 1, "the rest": 1}, "shares_within_0.3_eV_of_the_conduction_band_bottom_percent": {"U 5f": 80, "O 2p": 9, "Pu 5f": 5, "Pu 6d": 4, "the rest": 2}, "shares_of_the_highest_filled_state_percent": {"Pu 5f": 85, "O 2p": 11, "U 6d": 2, "the rest": 1}, "shares_of_the_lowest_empty_state_percent": {"U 5f": 76, "O 2p": 13, "Pu 6d": 9, "the rest": 2}, "other_spins_edge_below_the_valence_band_top_eV": 2.67, "other_spins_edge_above_the_conduction_band_bottom_eV": 0.67, "top_and_bottom_have_opposite_spins": false}, "structure": {"cell": {"a": 3.903, "c": 18.386}, "sites": [["U", "3a", 0, 0, 0], ["Pu", "3b", 0, 0, 0.5], ["O", "6c", 0, 0, 0.1175], ["O", "6c", 0, 0, 0.3676]], "relaxed_in": "r²SCAN+U (U = 1 eV on uranium and 1 eV on Pu)", "starting_structure": "a calculated one from the Alexandria database"}, "ground_state": {"method": "r²SCAN+U", "program": "dft", "energy_above_hull_meV_per_atom": 6, "magnetic_order": "ferromagnetic", "kind_of_order_is_decided_in_this_method": false}, "notes_on_the_results": {"notes": ["The remaining notes are on the crystal's structure and ground state.", "The crystal lies 6 meV per atom above another structure of this formula, one from Alexandria in space group R-3m, which starts out like this one and relaxes to a lower minimum.", "An order of the f orbitals strains the crystal by up to 1.3% and shifts atoms by up to 0.02 Å, which is averaged out in the structure that is given.", "The electrons with a U may settle in several states, and this is the lowest that a search found in this cell. An order of f orbitals can distort a crystal far more here than it really does."]}, "run_times": {"this_property": ["r²SCAN+U single point with density of states (6 atoms, 9×9×9 k-mesh, 17×17×17 k-mesh for the density of states, spin-polarised): 91 s on 16 vCPUs (Intel Xeon)."]}}